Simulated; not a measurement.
{"formula": "Ac3Pa2N5S2", "space_group": "I4/mmm", "property": "band gap", "method": {"name": "HSE06, without phonons or spin–orbit coupling, but for the values that name the coupling", "program": "dft", "known_error": "In our three tests on gaps that end in an empty f level, HSE06 without spin–orbit coupling lay 0 to 1.1 eV above the measured optical gap."}, "notes": ["The change that spin–orbit coupling makes to the gap is from HSE06 made self-consistent with it.", "Coordinates of k are in the reciprocal axes of the conventional cell.", "The remaining notes are on the crystal's structure and ground state.", "Few compounds of Pa have been made, so a missing competing phase is likelier than usual."], "structure": {"cell": {"a": 4.415, "c": 24.79}, "sites": [["Ac", "2a", 0, 0, 0], ["Ac", "4e", 0, 0, 0.1707], ["Pa", "4e", 0, 0, 0.4106], ["N", "2b", 0, 0, 0.5], ["N", "8g", 0, 0.5, 0.0977], ["S", "4e", 0, 0, 0.295]], "relaxed_in": "r²SCAN", "starting_structure": "a calculated one from the Alexandria database"}, "values": {"band_gap_eV": 1.94, "gap_type": "direct", "valence_top_at": "zone-boundary point k = (0, 0, 1)", "conduction_bottom_at": "zone-boundary point k = (0, 0, 1)", "least_direct_gap_eV": 1.94, "band_gap_with_spin_orbit_eV": 1.42, "least_direct_gap_with_spin_orbit_eV": 1.42}, "ground_state": {"method": "r²SCAN", "program": "dft", "energy_above_hull_meV_per_atom": 33, "band_gap_eV": 1.21, "band_gap_with_spin_orbit_eV": 0.73, "magnetic_order": "none"}, "run_times": {"this_property": ["HSE06 single point (12 atoms, 72 k-points): 1.8 min on 16 vCPUs (Intel Xeon).", "HSE06 single point with band energies (12 atoms, 25 k-points, bands at 1 k-point): 45 s on 16 vCPUs (AMD EPYC).", "HSE06+SOC single point with band energies (12 atoms, 25 k-points, bands at 1 k-point): 4.2 min on 32 vCPUs (AMD EPYC).", "Together these used 2.9 vCPU-hours."]}}